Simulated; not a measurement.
{"property": "core-level binding energies and their shifts (XPS)", "surface": "bare CoSi₂(111), ending in a Si–Co–Si trilayer", "species": "AlMe3 (trimethylaluminium), after a reaction on the surface. It is split into CH3Al (bonded to the surface's Co and Si) and 2 × CH3 (bonded to the surface's Si). Within the adsorbate 2 Al–C bonds opened.", "structure_from": "r²SCAN+rVV10 in our DFT code relaxed it, after a search with a learned potential. That search was for the whole adsorbate and met this product on the way, so other products may lie lower, and the barrier to it wasn't calculated. In that functional it lies at -3.44 eV from the clean slab and the free adsorbate.", "series": ["Core levels of the products of the adsorption of the methylaluminium chlorides on bare CoSi₂(111), ending in a Si–Co–Si trilayer, changing the number of Cl", "Core levels of the products of the adsorption of compounds of Al on bare CoSi₂(111), ending in a Si–Co–Si trilayer, changing the ligands", "Core levels of the products of the adsorption of the compounds MMe3 on bare CoSi₂(111), ending in a Si–Co–Si trilayer, changing the central atom M", "Core levels of the products of the adsorption of AlMe3 on bare silicides and aluminides, changing the compound"], "slab": "The slab was cut from the bulk crystal, with 3 Si–Co–Si trilayers. The lowest is held at the bulk's places. Here its cell has 54 Si, 27 Co, Al, 3 C and 9 H in all, on 1.10 nm², which makes 0.91 of the added species per nm².", "definition": "A binding energy is the energy that takes one electron out of that atom's core shell, with the other electrons relaxed and the nuclei held, as in the main line of an X-ray photoelectron spectrum (XPS). It counts from the Fermi level. For a shift from a gas, the clean face's work function is added. A shift is this line less the other, so that a positive one is a higher binding energy. Its initial-state part is the change in the depth of the shell's Kohn–Sham level without a hole, and its final-state part is the rest, which is negative where the hole is better screened. Satellites, multiplets and vibrations are left out.", "method": "Plane-wave PAW DFT in VASP 6.6.1, in r²SCAN, RPBE and PBEsol, all on that one structure, with a cutoff of 450 eV, real-space projectors, Gaussian smearing of 0.15 eV, a shifted 3×3 mesh, and the Coulomb kernel cut off across the vacuum. The PAW files are Si_GW, Co, Al_GW, C and H. Each energy is the difference of two self-consistent total energies, with and without the hole (ΔSCF). The hole is spherical and has no spin, and the rest of the core is frozen. The runs have no spin. The electron goes to the Fermi level. Our own classical correction, for a charge and its mirror image with the calculated dipole, takes out the repulsion of the hole's periodic images. Charges are Bader's, from critic2, and count the hole's own. They're only a rough guide to a shift, since a hole makes its atom's basin swell, and the border between two atoms of one element moves easily. So a species' gain of Bader electrons overstates what the hole draws from the slab, most of all where its atom is bonded to the surface. A bond here is a distance within about 0.4 Å of the sum of two covalent radii. For H that is 0.3 Å, so a line's fragment may be named without an H that bridges to the surface.", "scale": "The calculation gives only differences, so each functional is made to match one measured line of each element, which no shift depends on: Al 2p3/2 at 72.7 eV from the Fermi level in aluminium (as given by Preobrajenski et al., 2021); C 1s at 290.84 eV in CH4 gas (as given by Wang and Chong, 2025); Co 2p3/2 at 778.06 eV from the Fermi level in CoTe₂ (as given by Shelke et al., 2025); Si 2p3/2 at 107.1 eV in SiH4 gas (our estimate from the 107.3 eV that Ozaki et al., 2016 give for Si 2p, which we take for the doublet's centre).", "known_errors": "Our lab check was on faces of metals, clean and with atoms or small molecules. r²SCAN missed 19 measured shifts of the substrate's own top atoms by 0.07 eV on average, or 20% of their mean size (RPBE by 0.06 eV and PBEsol by 0.06 eV), and by 0.1 at most, and had the right sign in 15 of the 15 of 0.2 eV or more. It missed 34 binding energies by 0.20 eV on average, or 0.05% (RPBE by 0.26 eV and PBEsol by 0.27 eV), and by 0.7 at most. In a change of those from one species or surface to another it missed by 0.29 eV, or 23% of the changes' mean size. That met our own marks. It had no case like this one, with such a species on this sort of substrate, so these values' errors may be larger. The scale of Al and Co is set in a metallic crystal, and carries over to other materials less well. On such scales r²SCAN's binding energies of gases were off from measurements by -0.1 to +0.1 eV for Sn, -1.2 to -0.3 eV for Ti, -1.1 to -0.3 eV for Cr, +0.3 to +0.4 eV for Fe and +0.2 to +0.9 eV for Co (at most 0.3%), and no other element was tested. A distance between such a line and another element's has that error too, and shifts between like compounds should be surer. On the molecules by which we chose the PAW files, r²SCAN's shifts differed on average from those of all-electron PySCF, whose whole core relaxes, by 0.15 eV for Al (6%; 6 molecules; 0.09 eV in the final-state part alone), 0.05 eV for C (1%; 10 molecules; 0.03 eV in the final-state part alone), 0.04 eV for Co (5%; 2 molecules; 0.17 eV in the final-state part alone) and 0.18 eV for Si (7%; 6 molecules; 0.11 eV in the final-state part alone). In tests on Al, Cu or Ru, a line moved by 0.02 eV on average and 0.07 at most with the holes twice as far apart, at the same coverage (6 holes, in PBEsol); by 0.01 eV on average and 0.02 at most with a finer k-mesh (6 holes, in PBEsol); by 0.04 eV on average and 0.14 at most with a cutoff of 600 eV and exact projectors (6 holes, in r²SCAN). At the top of a tall species the holes' distance moved one by 0.11 eV. No thicker slab of a metal was tested. No shift of a surface species from a free molecule was checked against measurements, and such a one also has the error of the face's vacuum level. The lines are for this coverage, and include the field of the species in the other cells. In three PBEsol tests outside metals, a quarter of the coverage moved a line by 0.14 to 0.37 eV, or 14 to 27% of the species' change to the vacuum level. A line also depends on its structure: bonds 0.02 Å shorter moved one molecule's Hf 4f by 0.22 eV.", "substrate": {"about": "Its own lines are of a hole in a supercell of 81 atoms of the bulk crystal, at the slab's calculated lattice. The scales' crystals have lattices of their own, so even a pure metal's line can differ a little from the one that sets its scale.", "binding_energy_eV": {"Co 2p3/2": {"r²SCAN": 778.54, "RPBE": 778.61, "PBEsol": 778.59}, "Si 2p3/2": {"r²SCAN": 99.39, "RPBE": 99.5, "PBEsol": 99.58}}, "clean_face's_work_function_eV": {"r²SCAN": 5.29, "RPBE": 5.06, "PBEsol": 5.2}, "work_function_with_the_species_in_r²SCAN_eV": 4.73}, "lines": [{"line": "Al 2p3/2", "atom": "Al1", "which_is": "Al in CH3Al, bonded to C, and to 3 Si and 3 Co of the surface", "atoms_like_it_with_itself": 1, "bond_lengths_ang": {"C": [1.96], "surface Si": [2.55, 2.55, 2.55], "surface Co": [2.73, 2.73, 2.74]}, "height_over_the_clean_face's_outermost_heavy_atom_ang": 1.2, "binding_energy_eV": {"r²SCAN": 72.6, "RPBE": 72.65, "PBEsol": 72.66}, "shifts": [{"from": "free AlMe3's Al bonded to 3 C", "eV": {"r²SCAN": -1.45, "RPBE": -1.57, "PBEsol": -1.45}, "initial-state_part_in_r²SCAN_eV": 1.81, "final-state_part_in_r²SCAN_eV": -3.26}], "in_r²SCAN": {"bader_charge_without_and_with_the_hole_e": [2.06, 0.84], "species'_gain_of_bader_electrons_with_the_hole": 2.07, "correction_for_the_hole's_images_already_included_eV": -0.01}}, {"line": "C 1s", "atom": "C2", "which_is": "C in CH3, bonded to 3 H, and to Si of the surface", "atoms_like_it_with_itself": 2, "bond_lengths_ang": {"H": [1.09, 1.09, 1.09], "surface Si": [1.89]}, "height_over_the_clean_face's_outermost_heavy_atom_ang": 1.9, "binding_energy_eV": {"r²SCAN": 283.34, "RPBE": 283.42, "PBEsol": 283.45}, "shifts": [{"from": "free AlMe3's C bonded to 3 H and Al", "eV": {"r²SCAN": -0.82, "RPBE": -0.96, "PBEsol": -0.89}, "initial-state_part_in_r²SCAN_eV": 1.72, "final-state_part_in_r²SCAN_eV": -2.54}], "in_r²SCAN": {"bader_charge_without_and_with_the_hole_e": [-0.7, -1.38], "species'_gain_of_bader_electrons_with_the_hole": 0.45, "correction_for_the_hole's_images_already_included_eV": -0.03}}, {"line": "C 1s", "atom": "C3", "which_is": "C in CH3Al, bonded to 3 H and Al", "atoms_like_it_with_itself": 1, "bond_lengths_ang": {"H": [1.09, 1.09, 1.09], "Al": [1.96]}, "height_over_the_clean_face's_outermost_heavy_atom_ang": 3.2, "binding_energy_eV": {"r²SCAN": 283.04, "RPBE": 283.19, "PBEsol": 283.23}, "shifts": [{"from": "free AlMe3's C bonded to 3 H and Al", "eV": {"r²SCAN": -1.12, "RPBE": -1.2, "PBEsol": -1.11}, "initial-state_part_in_r²SCAN_eV": 0.94, "final-state_part_in_r²SCAN_eV": -2.06}], "in_r²SCAN": {"bader_charge_without_and_with_the_hole_e": [-0.7, -1.35], "species'_gain_of_bader_electrons_with_the_hole": 0.53, "correction_for_the_hole's_images_already_included_eV": -0.15}}, {"line": "Co 2p3/2", "atom": "Co4", "which_is": "surface Co bonded to 7 Si, and to Al of the species", "atoms_like_it_with_itself": 3, "bond_lengths_ang": {"Si": "2.26 to 2.36", "species Al": [2.73]}, "height_over_the_clean_face's_outermost_heavy_atom_ang": -0.6, "binding_energy_eV": {"r²SCAN": 778.22, "RPBE": 778.28, "PBEsol": 778.28}, "shifts": [{"from": "the substrate's own line", "eV": {"r²SCAN": -0.32, "RPBE": -0.32, "PBEsol": -0.31}, "initial-state_part_in_r²SCAN_eV": -0.18, "final-state_part_in_r²SCAN_eV": -0.14}], "in_r²SCAN": {"bader_charge_without_and_with_the_hole_e": [-1.11, -0.8], "range_of_the_like_atoms'_initial-state_shifts_from_this_one_eV": [0.0, 0.12], "correction_for_the_hole's_images_already_included_eV": 0.0}}, {"line": "Si 2p3/2", "atom": "Si5", "which_is": "surface Si bonded to 3 Co and 2 Si, and to Al of the species", "atoms_like_it_with_itself": 3, "bond_lengths_ang": {"Co": [2.19, 2.26, 2.27], "Si": [2.53, 2.55], "species Al": [2.55]}, "height_over_the_clean_face's_outermost_heavy_atom_ang": 0.0, "binding_energy_eV": {"r²SCAN": 98.71, "RPBE": 98.83, "PBEsol": 98.96}, "shifts": [{"from": "the substrate's own line", "eV": {"r²SCAN": -0.67, "RPBE": -0.67, "PBEsol": -0.62}, "initial-state_part_in_r²SCAN_eV": -0.49, "final-state_part_in_r²SCAN_eV": -0.18}], "in_r²SCAN": {"bader_charge_without_and_with_the_hole_e": [0.11, -0.7], "correction_for_the_hole's_images_already_included_eV": 0.0}}, {"line": "Si 2p3/2", "atom": "Si6", "which_is": "surface Si bonded to 3 Co and 3 Si, and to C of the species", "atoms_like_it_with_itself": 2, "bond_lengths_ang": {"Co": [2.33, 2.34, 2.36], "Si": [2.55, 2.56, 2.58], "species C": [1.89]}, "height_over_the_clean_face's_outermost_heavy_atom_ang": 0.0, "binding_energy_eV": {"r²SCAN": 99.11, "RPBE": 99.21, "PBEsol": 99.31}, "shifts": [{"from": "the substrate's own line", "eV": {"r²SCAN": -0.28, "RPBE": -0.29, "PBEsol": -0.27}, "initial-state_part_in_r²SCAN_eV": -0.31, "final-state_part_in_r²SCAN_eV": 0.03}], "in_r²SCAN": {"bader_charge_without_and_with_the_hole_e": [1.03, -0.02], "correction_for_the_hole's_images_already_included_eV": 0.0}}], "agreement_of_the_functionals": {"shifts_whose_sign_they_agree_on": 6, "shifts_whose_sign_they_disagree_on": 0, "their_mean_span": "0.07 eV, or 9% of the shifts' mean size"}, "clean_face's_top_atoms'_binding_energies_in_r²SCAN_eV": ["Si bonded to 3 Co and 3 Si, 0.0 Å deep: 98.54", "Co bonded to 7 Si, 0.7 Å deep: 778.24", "Si bonded to 4 Co and 3 Si, 1.4 Å deep: 99.23", "Si bonded to 4 Co, 2.9 Å deep: 99.33"], "structure": {"about": "In Å, with z along the outward normal. The atoms with lines are numbered, and the rest of the species and the slab's nearest atoms follow.", "cell_ang": [[11.259, 0.0, 0.0], [-5.629, 9.75, 0.0], [0.0, 0.0, 22.0]], "atoms": ["Al1 0.00 0.00 0.00", "C2 -3.73 -2.15 0.67", "C3 -0.01 0.01 1.96", "Co4 0.00 2.03 -1.83", "Si5 0.00 -2.27 -1.16", "Si6 -3.73 -2.16 -1.22", "H 0.92 -0.39 2.35", "H -0.83 -0.61 2.34", "H -0.14 1.02 2.34", "C -5.64 -5.44 0.67", "H -4.72 -5.90 1.04", "H -6.49 -6.03 1.01", "H -5.73 -4.43 1.06", "H -4.66 -2.57 1.06", "H -2.88 -2.72 1.04", "H -3.64 -1.12 1.01", "Si -5.62 -5.44 -1.22", "Co -0.01 -4.35 -1.84", "Co -1.76 -1.01 -1.83", "Si 1.97 1.13 -1.16", "Si -1.97 1.14 -1.15", "Si 0.04 -0.02 -2.80", "Co 1.81 -1.05 -1.76", "Si 1.84 3.20 -2.62", "Si 0.00 2.16 -4.15", "Si -1.85 3.22 -2.60", "Co -5.65 -1.07 -1.96", "Co -3.73 -4.35 -2.04", "Si -1.85 -3.19 -2.62", "Si -3.71 -0.01 -2.60", "Si 1.85 -3.22 -2.64", "Si -5.63 -3.25 -2.58", "Co -7.53 -4.33 -1.96"]}, "run_times": ["the ground state of a slab in VASP, in PBEsol and then RPBE and then r²SCAN (94 atoms): 1,335 s on 16 vCPUs (AMD EPYC).", "a core hole of a slab in VASP, in PBEsol and then RPBE and then r²SCAN, 6 runs (94 atoms): 1,180 to 1,569 s each on 16 vCPUs (AMD EPYC, Intel Xeon)."]}